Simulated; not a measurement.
{"formula": "Rb3CeAc2S6", "space_group": "C2/m", "property": "band gap", "method": {"name": "HSE06, without phonons or spin–orbit coupling", "program": "dft", "known_error": "We have no test on such magnets, and in our tests on 44 magnetic insulators of 3d metals HSE06 missed the measured gap by 0.7 eV on average."}, "notes": ["Spin–orbit coupling, which is left out, splits a partly filled f shell, and may change this gap markedly.", "Coordinates of k are in the reciprocal axes of the conventional cell.", "The remaining notes are on the crystal's structure and ground state.", "r²SCAN leaves the 4f electron of trivalent Ce at the Fermi level, which can make an insulator a metal. A partly filled 4f shell has several states in r²SCAN, and a calculation can end in one that is up to 0.1 eV per atom above the lowest.", "r²SCAN+rVV10 can choose the wrong magnetic order, or give one to a crystal that really has none."], "caution": "The crystal's structure or ground state is in some doubt; see the notes after the results.", "values": {"band_gap_eV": 3.24, "gap_type": "direct", "valence_top_at": "zone-boundary point k = (0, 1, 0)", "conduction_bottom_at": "zone-boundary point k = (0, 1, 0)", "least_direct_gap_eV": 3.24, "band_gap_with_spin_orbit_eV": null}, "structure": {"cell": {"a": 7.573, "b": 13.116, "c": 8.024, "beta": 108.35}, "sites": [["Rb", "2a", 0, 0, 0], ["Rb", "4g", 0, 0.3329, 0], ["Ce", "2d", 0, 0.5, 0.5], ["Ac", "4h", 0, 0.1666, 0.5], ["S", "4i", 0.2449, 0, 0.7041], ["S", "8j", 0.2298, 0.3383, 0.7043]], "relaxed_in": "r²SCAN+rVV10", "starting_structure": "a calculated one from the Alexandria database"}, "ground_state": {"method": "r²SCAN+rVV10", "program": "dft", "energy_above_hull_meV_per_atom": 4, "band_gap_eV": 1.05, "band_gap_with_spin_orbit_eV": 1.01, "magnetic_order": "ferromagnetic", "kind_of_order_is_decided_in_this_method": false}, "notes_on_the_results": {"notes": ["Both edges belong to the majority spin.", "HSE06 with spin–orbit coupling isn't set up here for magnets. The change that the coupling makes in r²SCAN+rVV10 would leave a gap of 3.20 eV, but what it does to this partly filled shell there needn't hold in HSE06.", "The remaining notes are on the crystal's structure and ground state.", "The magnetic order is undecided, since the lowest states are too close to rank with confidence. The spins lie 7.6 Å or more apart and hardly couple, so they would be paramagnetic at all but the lowest temperatures."]}, "run_times": {"this_property": ["HSE06 single point with band energies (12 atoms, 3×3×3 k-mesh, bands at 6 k-points, spin-polarised): 6.4 min on 32 vCPUs (AMD EPYC)."]}}